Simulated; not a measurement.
{"material": "amorphous SiO₂/largely crystalline HfO₂ with an oxide layer of 75% Nb and 25% Sr", "family": "dipole layers between amorphous silica and largely crystalline hafnia", "design": {"dopant": "Sr", "codopant": "Nb", "share": 75}, "added_cations_1e14_per_cm2": {"Nb": 5.44, "Sr": 1.81}, "method": "Learned potentials made this structure. NEP89 quenched the two films, and PET-MAD relaxed them, and then, with every mass set to 25 u, melted the middle of the stack at 5000 K, held it at 3200 K for 4.5 ps, cooled it to 1400 K in 9 ps and then to 100 K, and relaxed it. r²SCAN at 500 eV (PAW, Γ point, dipole correction) then relaxed it for up to 12 steps, towards 0.12 eV/Å. Atoms tagged 0 stayed where the potentials put them, and those tagged 2 moved as one body. The undoped stacks' and crystalline oxides' values were calculated beforehand in the DFT code, with the same PAW files. A threshold shift is the vacuum step of a blank, which is the same stack with a layer of HfO₂, less this stack's.", "check_against_measurements": "This method missed its check: for six elements, differences between mean shifts were 0.32 V off, where 0.25 was allowed and predicting no change gives 0.44. That supports a large change's direction, and not its size. The other quantities are unchecked. No measured shift was compared for Nb. Measured with Sr alone, in other stacks: the most negative of five caps of unknown dose (Kirsch et al., Applied Physics Letters, 2008), whose shifts were 0.25 to 0.6 V in size (Sivasubramani et al., VLSI Symposium 2007).", "limits": "There is no silicon channel, gate metal or fixed charge, and the layer was put at the interface by hand. The potentials have no explicit long-range electrostatics. PET-MAD's energies favour large dipoles more than r²SCAN's do, so it probably exaggerates differences between layers. The slab's free faces can set its gap. The melt's height is fixed by an assumed volume for each oxide, which the added thickness mostly repeats.", "note": "This is one small glass. Its step scatters from glass to glass by 0.6 to 1.2 V, depending on the layer, so only the mean of many is a prediction. A state's shares are as the DFT code divides it among the atoms, and another division would give other shares.", "zero_of_the_shifts": "The blank only adds HfO₂ to HfO₂, which should shift nothing, yet its vacuum step lies 0.26 ± 0.05 V from that of the stack with no layer, for an unknown cause. So the zero of these shifts is unsure by about that much, and those from the blank were mostly more negative than the measured ones.", "threshold_shift_of_all_cells_V": {"mean": -0.516, "standard_error": 0.071, "cells": 128, "mean_from_the_stack_with_no_layer": -0.252}, "r2SCAN": {"vacuum_step_hafnia_less_silica_eV": -1.442, "slab_gap_eV": 3.082, "highest_filled_state_shares": {"Si": 0.01, "O": 0.95, "Hf": 0.02, "Nb": 0.02, "Sr": 0.01}, "lowest_empty_state_shares": {"Si": 0.0, "O": 0.3, "Hf": 0.05, "Nb": 0.65, "Sr": 0.0}, "threshold_shift_V": 0.175, "largest_force_left_eV_per_angstrom": 0.089, "dopants": {"Nb": {"effective_coordination_number": 5.18, "oxygen_bond_angstrom": 1.961, "share_of_its_oxygens_on_Si": 0.27, "share_of_its_oxygens_on_Hf": 0.63}, "Sr": {"effective_coordination_number": 5.88, "oxygen_bond_angstrom": 2.546, "share_of_its_oxygens_on_Si": 0.33, "share_of_its_oxygens_on_Hf": 0.33}}, "Si_O_Si_bridges": 43, "oxygens_on_one_Si": 10, "O_O_bonds": 0}, "structure_from_the_learned_potentials": {"cell_angstrom": [10.5, 10.5, 30.0], "elements": "Si O Si O O O O O O Si O O Si O O O Si O O O Si O O O Si O O O O O Si O Si Si Si Si Si Si O O O O O Si Si O O O Si O O Si O Si Si O O Si O Si O O O O Si O O O O O Si O O O O Hf O O O O Hf O O Hf O Hf Hf O O O O O Hf O Hf O Hf O Hf Hf Hf O Hf O Hf O Hf O Hf O O Hf O O Hf O Hf O O O O O O Hf Hf Hf Hf O O O O Hf O O O O O O O O O Hf O O O O O O O Nb O O O Nb Nb Nb O O O Nb O O O Nb Sr O Sr O O", "tags": "1101011001111011100000001111101011110001110010010010100110011011100100011222211212221212111121121112121222112221121122111211122112222222111122121111111111111111111111111", "positions_angstrom": [[9.598, 5.128, 12.118], [9.302, 2.225, 13.283], [9.562, 9.841, 6.724], [10.208, 6.224, 11.093], [8.583, 8.67, 6.116], [0.366, 4.127, 12.331], [0.558, 0.537, 14.89], [3.155, 3.699, 8.28], [9.185, 4.072, 6.02], [4.052, 5.6, 11.627], [1.899, 0.252, 10.112], [10.13, 0.624, 11.446], [7.37, 7.675, 9.948], [2.905, 9.26, 8.012], [3.681, 8.899, 10.476], [6.15, 3.502, 10.196], [2.361, 9.255, 9.624], [1.441, 1.63, 7.715], [7.373, 2.01, 6.199], [2.531, 6.176, 7.729], [7.741, 3.559, 6.651], [5.068, 5.57, 8.009], [2.299, 7.861, 5.789], [6.284, 1.317, 8.471], [1.246, 0.596, 11.565], [1.404, 3.265, 10.047], [8.812, 8.263, 10.422], [5.581, 5.154, 11.94], [7.687, 0.302, 12.813], [8.574, 0.166, 7.741], [8.106, 7.999, 15.723], [7.752, 3.458, 8.306], [4.738, 8.511, 11.638], [7.093, 2.43, 9.427], [6.813, 4.791, 10.942], [8.756, 1.313, 12.055], [7.122, 0.737, 7.214], [2.515, 6.272, 6.112], [0.587, 4.054, 7.735], [10.347, 8.365, 12.551], [9.531, 8.643, 15.332], [3.64, 5.765, 10.076], [2.121, 0.061, 5.811], [1.067, 1.28, 6.146], [8.48, 5.116, 14.899], [4.037, 5.784, 5.635], [10.129, 0.573, 5.812], [1.066, 8.307, 10.08], [3.575, 5.255, 8.564], [0.416, 9.106, 7.236], [8.254, 4.38, 11.573], [7.108, 8.424, 6.815], [9.124, 5.749, 13.529], [5.492, 5.781, 6.449], [1.964, 9.177, 6.686], [6.156, 8.249, 10.863], [4.976, 9.58, 12.823], [1.657, 3.068, 8.451], [7.347, 8.009, 8.375], [1.697, 3.542, 11.627], [7.208, 6.066, 10.037], [6.373, 9.893, 6.656], [4.055, 7.103, 12.316], [2.954, 4.482, 12.099], [10.276, 7.855, 11.02], [0.985, 2.749, 5.437], [1.237, 5.369, 5.564], [8.015, 1.788, 10.622], [6.233, 7.219, 6.183], [6.572, 4.59, 6.123], [0.334, 4.105, 6.134], [4.187, 2.651, 16.962], [7.043, 4.382, 14.666], [2.379, 8.132, 22.742], [0.616, 3.198, 24.558], [4.128, 7.018, 23.029], [5.874, 5.612, 22.543], [0.702, 4.192, 20.47], [3.988, 9.468, 20.6], [7.632, 0.392, 24.494], [5.831, 0.003, 20.452], [4.124, 3.202, 24.556], [0.623, 0.389, 24.5], [4.122, 1.767, 23.031], [6.424, 6.427, 18.892], [0.628, 7.015, 23.036], [0.109, 2.532, 14.888], [7.62, 3.201, 24.553], [9.378, 3.989, 18.758], [9.532, 9.161, 18.929], [4.4, 8.286, 17.281], [5.596, 1.817, 14.388], [9.371, 4.351, 24.131], [7.69, 9.384, 20.596], [4.1, 2.63, 19.065], [2.367, 0.355, 22.546], [9.348, 0.175, 20.39], [1.908, 2.008, 12.152], [5.81, 9.802, 17.164], [2.37, 4.35, 24.131], [3.835, 8.033, 19.151], [5.872, 2.883, 22.736], [9.417, 5.28, 20.398], [4.121, 5.642, 24.497], [0.618, 1.765, 23.029], [4.135, 8.45, 24.557], [5.898, 5.194, 20.421], [2.151, 6.774, 19.001], [5.873, 4.352, 24.125], [7.628, 8.451, 24.555], [5.879, 8.135, 22.734], [7.76, 2.818, 18.945], [7.71, 4.198, 20.626], [9.371, 5.611, 22.55], [2.417, 5.288, 20.367], [7.732, 6.772, 20.93], [9.381, 9.603, 24.126], [9.382, 8.133, 22.742], [4.184, 1.453, 20.849], [4.189, 6.682, 20.732], [0.573, 9.396, 20.87], [0.633, 8.448, 24.563], [1.74, 10.082, 12.703], [2.302, 0.163, 20.456], [0.606, 2.733, 18.916], [7.624, 1.767, 23.025], [5.881, 9.6, 24.126], [5.548, 0.838, 18.588], [0.577, 6.753, 20.937], [5.876, 0.358, 22.543], [7.619, 5.644, 24.503], [7.628, 7.018, 23.03], [4.125, 0.392, 24.499], [2.369, 2.879, 22.746], [9.377, 0.358, 22.539], [2.365, 5.607, 22.547], [4.437, 4.552, 15.434], [4.819, 9.991, 15.421], [4.048, 4.15, 20.602], [9.516, 4.06, 15.486], [0.622, 5.64, 24.508], [2.38, 9.6, 24.131], [7.54, 1.438, 20.687], [9.37, 2.885, 22.737], [2.526, 4.007, 18.567], [9.442, 6.774, 18.992], [7.481, 8.459, 17.205], [5.894, 8.873, 19.156], [8.216, 6.394, 15.859], [5.833, 3.225, 15.615], [2.012, 3.136, 14.695], [7.197, 0.189, 15.842], [9.408, 1.459, 18.824], [0.485, 9.241, 14.173], [2.638, 3.929, 16.383], [7.666, 7.848, 19.276], [5.871, 3.625, 19.09], [2.077, 9.204, 18.916], [0.563, 1.468, 20.845], [6.433, 10.296, 14.213], [2.258, 5.642, 16.29], [7.065, 2.857, 16.986], [1.905, 8.456, 14.846], [0.549, 8.074, 19.482], [3.196, 0.851, 14.215], [6.981, 8.416, 14.592], [3.928, 7.125, 15.181], [2.324, 1.47, 18.97], [0.901, 2.813, 16.904]]}, "structure_after_r2SCAN": {"cell_angstrom": [10.5, 10.5, 30.0], "elements": "Si O Si O O O O O O Si O O Si O O O Si O O O Si O O O Si O O O O O Si O Si Si Si Si Si Si O O O O O Si Si O O O Si O O Si O Si Si O O Si O Si O O O O Si O O O O O Si O O O O Hf O O O O Hf O O Hf O Hf Hf O O O O O Hf O Hf O Hf O Hf Hf Hf O Hf O Hf O Hf O Hf O O Hf O O Hf O Hf O O O O O O Hf Hf Hf Hf O O O O Hf O O O O O O O O O Hf O O O O O O O Nb O O O Nb Nb Nb O O O Nb O O O Nb Sr O Sr O O", "tags": "1101011001111011100000001111101011110001110010010010100110011011100100011222211212221212111121121112121222112221121122111211122112222222111122121111111111111111111111111", "positions_angstrom": [[9.613, 5.014, 11.988], [9.224, 2.113, 13.094], [9.562, 9.841, 6.724], [10.267, 6.047, 10.928], [8.583, 8.67, 6.116], [0.367, 4.016, 12.34], [0.458, 0.434, 14.655], [3.155, 3.699, 8.28], [9.185, 4.072, 6.02], [4.061, 5.498, 11.607], [1.907, 0.162, 10.046], [10.128, 0.446, 11.35], [7.365, 7.58, 9.919], [2.905, 9.26, 8.012], [3.655, 8.74, 10.397], [6.122, 3.419, 10.189], [2.343, 9.164, 9.579], [1.441, 1.63, 7.715], [7.373, 2.01, 6.199], [2.531, 6.176, 7.729], [7.741, 3.559, 6.651], [5.068, 5.57, 8.009], [2.299, 7.861, 5.789], [6.284, 1.317, 8.471], [1.239, 0.465, 11.49], [1.39, 3.24, 10.039], [8.813, 8.108, 10.422], [5.596, 5.088, 11.913], [7.679, 0.115, 12.581], [8.574, 0.166, 7.741], [8.064, 7.808, 15.446], [7.752, 3.458, 8.306], [4.708, 8.391, 11.551], [7.098, 2.408, 9.394], [6.812, 4.714, 10.895], [8.747, 1.161, 11.892], [7.122, 0.737, 7.214], [2.515, 6.272, 6.112], [0.587, 4.054, 7.735], [10.451, 8.13, 12.456], [9.497, 8.45, 15.111], [3.63, 5.725, 10.079], [2.121, 0.061, 5.811], [1.067, 1.28, 6.146], [8.437, 4.963, 14.683], [4.037, 5.784, 5.635], [10.129, 0.573, 5.812], [1.052, 8.2, 9.967], [3.575, 5.255, 8.564], [0.416, 9.106, 7.236], [8.274, 4.269, 11.438], [7.108, 8.424, 6.815], [9.09, 5.676, 13.357], [5.492, 5.781, 6.449], [1.964, 9.177, 6.686], [6.141, 8.133, 10.829], [4.91, 9.507, 12.683], [1.657, 3.068, 8.451], [7.347, 8.009, 8.375], [1.703, 3.438, 11.618], [7.176, 5.975, 9.962], [6.373, 9.893, 6.656], [4.043, 7.005, 12.287], [2.976, 4.368, 12.071], [10.306, 7.685, 10.92], [0.985, 2.749, 5.437], [1.237, 5.369, 5.564], [8.063, 1.71, 10.493], [6.233, 7.219, 6.183], [6.572, 4.59, 6.123], [0.334, 4.105, 6.134], [4.19, 2.374, 16.586], [7.02, 4.216, 14.396], [2.39, 7.805, 22.363], [0.627, 2.871, 24.178], [4.139, 6.691, 22.65], [5.885, 5.285, 22.164], [0.715, 3.904, 20.083], [3.995, 9.183, 20.262], [7.643, 0.064, 24.115], [5.844, -0.272, 20.109], [4.135, 2.875, 24.176], [0.634, 0.062, 24.121], [4.133, 1.44, 22.651], [6.373, 6.193, 18.524], [0.639, 6.688, 22.656], [0.095, 2.438, 14.61], [7.631, 2.874, 24.174], [9.369, 3.711, 18.39], [9.601, 8.91, 18.544], [4.44, 8.041, 16.972], [5.601, 1.647, 14.087], [9.382, 4.024, 23.751], [7.732, 9.066, 20.235], [4.124, 2.36, 18.694], [2.378, 0.028, 22.166], [9.372, -0.128, 20.008], [1.862, 1.884, 12.081], [5.83, 9.593, 16.879], [2.381, 4.023, 23.751], [3.856, 7.757, 18.816], [5.883, 2.556, 22.356], [9.416, 4.992, 20.012], [4.132, 5.315, 24.117], [0.629, 1.438, 22.649], [4.146, 8.123, 24.178], [5.9, 4.922, 20.044], [2.179, 6.503, 18.646], [5.884, 4.025, 23.745], [7.639, 8.124, 24.176], [5.89, 7.808, 22.354], [7.753, 2.54, 18.599], [7.707, 3.897, 20.253], [9.382, 5.284, 22.17], [2.433, 4.999, 19.996], [7.717, 6.446, 20.556], [9.392, 9.276, 23.747], [9.393, 7.806, 22.362], [4.192, 1.16, 20.476], [4.203, 6.382, 20.377], [0.607, 9.084, 20.522], [0.644, 8.121, 24.183], [1.762, 9.931, 12.588], [2.326, -0.118, 20.069], [0.592, 2.447, 18.559], [7.634, 1.44, 22.645], [5.892, 9.273, 23.746], [5.592, 0.628, 18.27], [0.575, 6.452, 20.548], [5.887, 0.031, 22.164], [7.63, 5.316, 24.123], [7.639, 6.691, 22.65], [4.136, 0.064, 24.119], [2.38, 2.552, 22.366], [9.388, 0.031, 22.16], [2.376, 5.28, 22.168], [4.441, 4.414, 15.245], [4.814, 9.853, 15.216], [4.059, 3.851, 20.253], [9.494, 3.932, 15.271], [0.633, 5.313, 24.128], [2.391, 9.274, 23.751], [7.558, 1.127, 20.328], [9.381, 2.558, 22.358], [2.581, 3.779, 18.201], [9.423, 6.512, 18.63], [7.491, 8.271, 16.94], [5.896, 8.628, 18.844], [8.129, 6.213, 15.658], [5.827, 3.034, 15.331], [2.022, 3.002, 14.423], [7.214, -0.0, 15.591], [9.41, 1.184, 18.461], [0.483, 9.107, 14.049], [2.653, 3.79, 16.083], [7.665, 7.566, 18.92], [5.873, 3.396, 18.694], [2.104, 8.939, 18.551], [0.575, 1.153, 20.464], [6.415, 10.159, 13.966], [2.175, 5.475, 15.949], [7.085, 2.603, 16.634], [1.914, 8.44, 14.827], [0.576, 7.798, 19.114], [3.156, 0.682, 14.174], [6.931, 8.242, 14.341], [3.872, 6.978, 14.929], [2.342, 1.222, 18.601], [0.906, 2.609, 16.588]]}, "run_times": ["melt and quench of 2 cells with the learned potential PET-MAD, 64 runs (169 atoms): 2,205 to 4,944 s each on 4 vCPUs (AMD EPYC, Intel Xeon).", "r²SCAN relaxation, 128 runs (169 atoms): 111 to 1,099 s each on 16 vCPUs (AMD EPYC, Intel Xeon).", "HSE06 single point, 4 runs (169 atoms): 455 to 618 s each on 16 vCPUs (AMD EPYC)."]}